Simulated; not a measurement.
{"material": "amorphous Sm₀.₉Ta₀.₁O₁.₆ on GaN", "family": "amorphous insulators on GaN and silicon carbide", "design": {"channel": "GaN", "host": "Sm", "guest": "Ta", "share": 0.1, "nitrogen": 0}, "what": "one periodic stack of amorphous Sm₀.₉Ta₀.₁O₁.₆ and GaN(0001), with two interfaces", "formula": "Ga120Sm36Ta4H18N120O73", "method": "Quenched from the melt with the learned potential PET-MAD, and partly relaxed in r²SCAN (our DFT code) with the channel's inner planes held. The barriers use this stack's line-up, HSE06 edges for the channel, and dielectric-dependent PBE0 edges for the vibrating glass. The channel is two mirrored halves, whose backs are capped with hydrogen and face each other across a gap.", "check_against_measurements": {"summary": "Barriers for holes were compared with 18 photoemission values from three groups, mostly of simple oxides on GaN. A change of insulator within one group's values was 0.63 eV off, against 1.03 eV for predicting no change, but among the metal oxides alone it was hardly better than predicting no change. Barriers for electrons failed the same check (1.6 eV off, no better than no change), and oxynitrides, the interface's own dipole and the other properties are unchecked.", "properties": {"barrier for holes": {"bar": "missed, with an error in a change of 0.63 eV, where 0.5 was allowed and predicting no change gives 1.03", "least_change_taken_as_resolved": "0.65 eV"}}, "failed": {"barrier for electrons": "an error in a change of 1.63 eV, against a bar of 0.50 and 1.60 for predicting no change"}}, "known_limit": "Against 12 measured cases on GaN and SiC, ten of this method's conduction edges were within about 0.8 eV, as often high as low. MgO's was about 3 eV too low, and that of an oxide of Al and Ti 1.5 eV too high. So a change in the barrier for electrons between insulators was no better than predicting none. Where our DFT code holds a lanthanide's 4f shell in the core, it uses pslibrary's PAW files with an added f projector. That projector was set by agreement with VASP, so a repeat in VASP isn't wholly independent.", "caveats": ["The learned potential treated Sm as Y. DFT has Sm with its 4f shell in the core, so the edges leave out any 4f levels.", "By our own rule, a cell is partly crystallised if its cations' strongest Bragg peak is over half a perfect crystal's. Glassy ones have 0.15 to 0.4 of it, and some lie between.", "The hybrid's gaps of these glasses can miss those of real films by about 2 eV either way. Silica's is 9.9 eV against a measured 8.9 (Afanas'ev and Stesmans, 2000), and MgO's barriers on GaN are 2.3 eV for holes and 0.1 for electrons, against a measured 1.2 and 2.8 (Supardan and colleagues, 2019)."], "quench_ps": 13.8, "partly_crystallised": false, "strongest_bragg_peak_of_the_cations": 0.316, "barriers_ev": {"electrons": 1.584, "holes": 0.62}, "r2scan_gap_at_one_k_point_ev": 2.334, "largest_force_left_ev_angstrom": 0.082, "structure_from_learned_potential": {"lattice_angstrom": [[9.567, 5.524, 0.0], [-9.567, 5.524, 0.0], [0.0, 0.0, 46.538]], "sites_fractional": [["Ga", 0.9967, 0.5005, 0.5994], ["Ga", 0.1624, 0.8257, 0.6009], ["Ga", 0.0084, 0.9996, 0.6037], ["Ga", 0.1663, 0.3329, 0.5959], ["Ga", 0.3328, 0.6649, 0.6053], ["Ga", 0.3364, 0.1688, 0.6031], ["Ga", 0.504, 0.497, 0.6077], ["Ga", 0.6596, 0.832, 0.6062], ["Ga", 0.4874, 0.9943, 0.6042], ["Ga", 0.6677, 0.331, 0.6054], ["Ga", 0.8356, 0.6733, 0.6016], ["Ga", 0.8256, 0.1577, 0.6033], ["N", 0.1684, 0.6607, 0.5878], ["N", 0.3268, 0.9988, 0.5883], ["N", 0.1687, 0.1678, 0.5884], ["N", 0.3375, 0.4984, 0.5907], ["N", 0.4966, 0.8316, 0.5901], ["N", 0.5048, 0.3354, 0.5903], ["N", 0.6615, 0.6666, 0.5907], ["N", 0.8338, 0.9956, 0.5912], ["N", 0.6616, 0.1625, 0.5902], ["N", 0.8283, 0.5003, 0.5887], ["N", 0.0006, 0.8339, 0.5873], ["N", 0.9948, 0.3271, 0.5892], ["Ga", 0.1681, 0.6667, 0.5465], ["Ga", 0.333, 0.0, 0.547], ["Ga", 0.167, 0.1646, 0.5463], ["Ga", 0.3368, 0.5023, 0.5474], ["Ga", 0.5, 0.8335, 0.548], ["Ga", 0.5014, 0.3346, 0.5481], ["Ga", 0.6651, 0.6667, 0.5483], ["Ga", 0.8329, 0.9983, 0.5482], ["Ga", 0.6651, 0.1663, 0.5478], ["Ga", 0.8312, 0.4999, 0.5469], ["Ga", 0.0, 0.8333, 0.5464], ["Ga", 0.9979, 0.3319, 0.5462], ["N", 0.0, 0.5, 0.5333], ["N", 0.1667, 0.8333, 0.5333], ["N", 0.0, 0.0, 0.5333], ["N", 0.1667, 0.3333, 0.5333], ["N", 0.3333, 0.6667, 0.5333], ["N", 0.3333, 0.1667, 0.5333], ["N", 0.5, 0.5, 0.5333], ["N", 0.6667, 0.8333, 0.5333], ["N", 0.5, 0.0, 0.5333], ["N", 0.6667, 0.3333, 0.5333], ["N", 0.8333, 0.6667, 0.5333], ["N", 0.8333, 0.1667, 0.5333], ["Ga", 0.0, 0.5, 0.4913], ["Ga", 0.1667, 0.8333, 0.4913], ["Ga", 0.0, 0.0, 0.4913], ["Ga", 0.1667, 0.3333, 0.4913], ["Ga", 0.3333, 0.6667, 0.4913], ["Ga", 0.3333, 0.1667, 0.4913], ["Ga", 0.5, 0.5, 0.4913], ["Ga", 0.6667, 0.8333, 0.4913], ["Ga", 0.5, 0.0, 0.4913], ["Ga", 0.6667, 0.3333, 0.4913], ["Ga", 0.8333, 0.6667, 0.4913], ["Ga", 0.8333, 0.1667, 0.4913], ["N", 0.1667, 0.6667, 0.4775], ["N", 0.3333, 1.0, 0.4775], ["N", 0.1667, 0.1667, 0.4775], ["N", 0.3333, 0.5, 0.4775], ["N", 0.5, 0.8333, 0.4775], ["N", 0.5, 0.3333, 0.4775], ["N", 0.6667, 0.6667, 0.4775], ["N", 0.8333, 1.0, 0.4775], ["N", 0.6667, 0.1667, 0.4775], ["N", 0.8333, 0.5, 0.4775], ["N", 0.0, 0.8333, 0.4775], ["N", 1.0, 0.3333, 0.4775], ["Ga", 0.1667, 0.6667, 0.4355], ["Ga", 0.3333, 1.0, 0.4355], ["Ga", 0.1667, 0.1667, 0.4355], ["Ga", 0.3333, 0.5, 0.4355], ["Ga", 0.5, 0.8333, 0.4355], ["Ga", 0.5, 0.3333, 0.4355], ["Ga", 0.6667, 0.6667, 0.4355], ["Ga", 0.8333, 1.0, 0.4355], ["Ga", 0.6667, 0.1667, 0.4355], ["Ga", 0.8333, 0.5, 0.4355], ["Ga", 0.0, 0.8333, 0.4355], ["Ga", 1.0, 0.3333, 0.4355], ["N", 0.0, 0.5, 0.4217], ["N", 0.1667, 0.8333, 0.4217], ["N", 0.0, 0.0, 0.4217], ["N", 0.1667, 0.3333, 0.4217], ["N", 0.3333, 0.6667, 0.4217], ["N", 0.3333, 0.1667, 0.4217], ["N", 0.5, 0.5, 0.4217], ["N", 0.6667, 0.8333, 0.4217], ["N", 0.5, 0.0, 0.4217], ["N", 0.6667, 0.3333, 0.4217], ["N", 0.8333, 0.6667, 0.4217], ["N", 0.8333, 0.1667, 0.4217], ["Ga", 0.0, 0.5, 0.3797], ["Ga", 0.1667, 0.8333, 0.3797], ["Ga", 0.0, 0.0, 0.3797], ["Ga", 0.1667, 0.3333, 0.3797], ["Ga", 0.3333, 0.6667, 0.3797], ["Ga", 0.3333, 0.1667, 0.3797], ["Ga", 0.5, 0.5, 0.3797], ["Ga", 0.6667, 0.8333, 0.3797], ["Ga", 0.5, 0.0, 0.3797], ["Ga", 0.6667, 0.3333, 0.3797], ["Ga", 0.8333, 0.6667, 0.3797], ["Ga", 0.8333, 0.1667, 0.3797], ["N", 0.1667, 0.6667, 0.3659], ["N", 0.3333, 1.0, 0.3659], ["N", 0.1667, 0.1667, 0.3659], ["N", 0.3333, 0.5, 0.3659], ["N", 0.5, 0.8333, 0.3659], ["N", 0.5, 0.3333, 0.3659], ["N", 0.6667, 0.6667, 0.3659], ["N", 0.8333, 1.0, 0.3659], ["N", 0.6667, 0.1667, 0.3659], ["N", 0.8333, 0.5, 0.3659], ["N", 0.0, 0.8333, 0.3659], ["N", 1.0, 0.3333, 0.3659], ["H", 0.3333, 1.0, 0.344], ["H", 0.1667, 0.1667, 0.344], ["H", 0.3333, 0.5, 0.344], ["H", 0.5, 0.8333, 0.344], ["H", 0.6667, 0.6667, 0.344], ["H", 0.6667, 0.1667, 0.344], ["H", 0.8333, 0.5, 0.344], ["H", 0.0, 0.8333, 0.344], ["H", 1.0, 0.3333, 0.344], ["Ga", 0.0149, 0.505, 0.9993], ["Ga", 0.1696, 0.8333, 0.0089], ["Ga", 0.9828, 0.9874, 0.0011], ["Ga", 0.1582, 0.3198, 0.9991], ["Ga", 0.3461, 0.6708, 0.9976], ["Ga", 0.3342, 0.168, 0.9997], ["Ga", 0.5007, 0.4986, 0.998], ["Ga", 0.6873, 0.8439, 0.0009], ["Ga", 0.4947, 0.9935, 0.9953], ["Ga", 0.6648, 0.3335, 0.9994], ["Ga", 0.8432, 0.6593, 0.9998], ["Ga", 0.8307, 0.1736, 0.0058], ["N", 0.1793, 0.671, 0.0144], ["N", 0.3369, 0.001, 0.0142], ["N", 0.1588, 0.1539, 0.0131], ["N", 0.3292, 0.4934, 0.0119], ["N", 0.5126, 0.8375, 0.0123], ["N", 0.5, 0.3352, 0.0142], ["N", 0.6731, 0.6668, 0.012], ["N", 0.8361, 0.0125, 0.0176], ["N", 0.6578, 0.1615, 0.0124], ["N", 0.8402, 0.4942, 0.0142], ["N", 0.0001, 0.8316, 0.0148], ["N", 0.0015, 0.3339, 0.0145], ["Ga", 0.1684, 0.6648, 0.0567], ["Ga", 0.3365, 0.0027, 0.0564], ["Ga", 0.166, 0.1653, 0.0553], ["Ga", 0.3332, 0.4991, 0.0545], ["Ga", 0.5016, 0.8345, 0.0547], ["Ga", 0.5003, 0.3345, 0.0556], ["Ga", 0.6667, 0.6658, 0.055], ["Ga", 0.8334, 0.001, 0.0582], ["Ga", 0.6638, 0.1657, 0.0556], ["Ga", 0.834, 0.4988, 0.0556], ["Ga", 0.9982, 0.8331, 0.0572], ["Ga", 0.0015, 0.3344, 0.0565], ["N", 0.0, 0.5, 0.0696], ["N", 0.1667, 0.8333, 0.0696], ["N", 0.0, 0.0, 0.0696], ["N", 0.1667, 0.3333, 0.0696], ["N", 0.3333, 0.6667, 0.0696], ["N", 0.3333, 0.1667, 0.0696], ["N", 0.5, 0.5, 0.0696], ["N", 0.6667, 0.8333, 0.0696], ["N", 0.5, 0.0, 0.0696], ["N", 0.6667, 0.3333, 0.0696], ["N", 0.8333, 0.6667, 0.0696], ["N", 0.8333, 0.1667, 0.0696], ["Ga", 0.0, 0.5, 0.1116], ["Ga", 0.1667, 0.8333, 0.1116], ["Ga", 0.0, 0.0, 0.1116], ["Ga", 0.1667, 0.3333, 0.1116], ["Ga", 0.3333, 0.6667, 0.1116], ["Ga", 0.3333, 0.1667, 0.1116], ["Ga", 0.5, 0.5, 0.1116], ["Ga", 0.6667, 0.8333, 0.1116], ["Ga", 0.5, 0.0, 0.1116], ["Ga", 0.6667, 0.3333, 0.1116], ["Ga", 0.8333, 0.6667, 0.1116], ["Ga", 0.8333, 0.1667, 0.1116], ["N", 0.1667, 0.6667, 0.1254], ["N", 0.3333, 1.0, 0.1254], ["N", 0.1667, 0.1667, 0.1254], ["N", 0.3333, 0.5, 0.1254], ["N", 0.5, 0.8333, 0.1254], ["N", 0.5, 0.3333, 0.1254], ["N", 0.6667, 0.6667, 0.1254], ["N", 0.8333, 1.0, 0.1254], ["N", 0.6667, 0.1667, 0.1254], ["N", 0.8333, 0.5, 0.1254], ["N", 0.0, 0.8333, 0.1254], ["N", 1.0, 0.3333, 0.1254], ["Ga", 0.1667, 0.6667, 0.1674], ["Ga", 0.3333, 1.0, 0.1674], ["Ga", 0.1667, 0.1667, 0.1674], ["Ga", 0.3333, 0.5, 0.1674], ["Ga", 0.5, 0.8333, 0.1674], ["Ga", 0.5, 0.3333, 0.1674], ["Ga", 0.6667, 0.6667, 0.1674], ["Ga", 0.8333, 1.0, 0.1674], ["Ga", 0.6667, 0.1667, 0.1674], ["Ga", 0.8333, 0.5, 0.1674], ["Ga", 0.0, 0.8333, 0.1674], ["Ga", 1.0, 0.3333, 0.1674], ["N", 0.0, 0.5, 0.1812], ["N", 0.1667, 0.8333, 0.1812], ["N", 0.0, 0.0, 0.1812], ["N", 0.1667, 0.3333, 0.1812], ["N", 0.3333, 0.6667, 0.1812], ["N", 0.3333, 0.1667, 0.1812], ["N", 0.5, 0.5, 0.1812], ["N", 0.6667, 0.8333, 0.1812], ["N", 0.5, 0.0, 0.1812], ["N", 0.6667, 0.3333, 0.1812], ["N", 0.8333, 0.6667, 0.1812], ["N", 0.8333, 0.1667, 0.1812], ["Ga", 0.0, 0.5, 0.2232], ["Ga", 0.1667, 0.8333, 0.2232], ["Ga", 0.0, 0.0, 0.2232], ["Ga", 0.1667, 0.3333, 0.2232], ["Ga", 0.3333, 0.6667, 0.2232], ["Ga", 0.3333, 0.1667, 0.2232], ["Ga", 0.5, 0.5, 0.2232], ["Ga", 0.6667, 0.8333, 0.2232], ["Ga", 0.5, 0.0, 0.2232], ["Ga", 0.6667, 0.3333, 0.2232], ["Ga", 0.8333, 0.6667, 0.2232], ["Ga", 0.8333, 0.1667, 0.2232], ["N", 0.1667, 0.6667, 0.237], ["N", 0.3333, 1.0, 0.237], ["N", 0.1667, 0.1667, 0.237], ["N", 0.3333, 0.5, 0.237], ["N", 0.5, 0.8333, 0.237], ["N", 0.5, 0.3333, 0.237], ["N", 0.6667, 0.6667, 0.237], ["N", 0.8333, 1.0, 0.237], ["N", 0.6667, 0.1667, 0.237], ["N", 0.8333, 0.5, 0.237], ["N", 0.0, 0.8333, 0.237], ["N", 1.0, 0.3333, 0.237], ["H", 0.3333, 1.0, 0.2589], ["H", 0.1667, 0.1667, 0.2589], ["H", 0.3333, 0.5, 0.2589], ["H", 0.5, 0.8333, 0.2589], ["H", 0.6667, 0.6667, 0.2589], ["H", 0.6667, 0.1667, 0.2589], ["H", 0.8333, 0.5, 0.2589], ["H", 0.0, 0.8333, 0.2589], ["H", 1.0, 0.3333, 0.2589], ["O", 0.4774, 0.9693, 0.7609], ["Sm", 0.4479, 0.0545, 0.871], ["O", 0.6521, 0.8446, 0.6467], ["Sm", 0.1752, 0.3901, 0.7138], ["O", 0.5218, 0.8517, 0.704], ["Sm", 0.2369, 0.9771, 0.6646], ["O", 0.2095, 0.5138, 0.8484], ["O", 0.9604, 0.9136, 0.7589], ["O", 0.9799, 0.7098, 0.8736], ["O", 0.1563, 0.987, 0.8095], ["O", 0.1879, 0.7067, 0.7718], ["O", 0.9718, 0.483, 0.6382], ["Sm", 0.8166, 0.7314, 0.7347], ["O", 0.8183, 0.2102, 0.8435], ["O", 0.0422, 0.0043, 0.6422], ["O", 0.1499, 0.7408, 0.8305], ["Sm", 0.981, 0.2636, 0.7706], ["Sm", 0.5875, 0.0271, 0.6753], ["O", 0.4275, 0.491, 0.8117], ["O", 0.0454, 0.3599, 0.6761], ["O", 0.2703, 0.6091, 0.7032], ["Ta", 0.8145, 0.4015, 0.7282], ["O", 0.9821, 0.3955, 0.7349], ["O", 0.3991, 0.4486, 0.7064], ["O", 0.4258, 0.7911, 0.8072], ["Sm", 0.3116, 0.9085, 0.796], ["O", 0.3502, 0.3682, 0.9065], ["O", 0.4726, 0.112, 0.8227], ["Sm", 0.2562, 0.9688, 0.9361], ["O", 0.2296, 0.1444, 0.6992], ["O", 0.7468, 0.4579, 0.8216], ["O", 0.1929, 0.8126, 0.6963], ["O", 0.6903, 0.3365, 0.6462], ["Ta", 0.871, 0.3279, 0.6647], ["Ta", 0.1141, 0.0333, 0.7305], ["Sm", 0.4795, 0.6605, 0.6781], ["O", 0.4421, 0.9541, 0.9578], ["O", 0.2528, 0.2807, 0.8514], ["O", 0.3521, 0.1651, 0.9616], ["Sm", 0.5094, 0.3211, 0.9293], ["O", 0.0835, 0.2009, 0.8049], ["Sm", 0.4344, 0.2945, 0.6803], ["Sm", 0.1823, 0.141, 0.8888], ["O", 0.7154, 0.5203, 0.9148], ["O", 0.6315, 0.3865, 0.7144], ["O", 0.8418, 0.7056, 0.6407], ["O", 0.6314, 0.273, 0.8831], ["Sm", 0.1568, 0.644, 0.8771], ["O", 0.335, 0.6144, 0.9004], ["Sm", 0.7217, 0.6843, 0.9402], ["Sm", 0.1446, 0.6345, 0.6679], ["Sm", 0.2977, 0.2224, 0.8094], ["O", 0.8832, 0.6574, 0.9619], ["O", 0.7039, 0.6912, 0.6942], ["Sm", 0.9481, 0.1016, 0.9372], ["O", 0.6345, 0.6232, 0.8608], ["O", 0.9418, 0.4585, 0.8923], ["O", 0.9084, 0.7454, 0.8129], ["Sm", 0.3156, 0.7965, 0.728], ["O", 0.0124, 0.4248, 0.8031], ["O", 0.8043, 0.156, 0.6441], ["O", 0.6369, 0.6842, 0.7647], ["O", 0.4339, 0.2857, 0.7702], ["Sm", 0.4543, 0.4734, 0.7528], ["O", 0.9512, 0.947, 0.853], ["O", 0.2175, 0.9873, 0.8636], ["O", 0.3703, 0.1277, 0.9062], ["O", 0.5227, 0.4943, 0.6482], ["O", 0.6863, 0.8252, 0.9139], ["Sm", 0.6609, 0.6164, 0.8134], ["O", 0.0864, 0.1841, 0.7408], ["Sm", 0.853, 0.8781, 0.6648], ["O", 0.7595, 0.2323, 0.6987], ["O", 0.5082, 0.5042, 0.9579], ["Sm", 0.2659, 0.5748, 0.801], ["Sm", 0.772, 0.5023, 0.8713], ["O", 0.1446, 0.7909, 0.639], ["Sm", 0.9799, 0.6029, 0.7929], ["O", 0.1265, 0.2796, 0.9605], ["Sm", 0.4755, 0.829, 0.9219], ["Sm", 0.3912, 0.4969, 0.8663], ["Sm", 0.7882, 0.2052, 0.8908], ["Sm", 0.6061, 0.8765, 0.7798], ["O", 0.4426, 0.9789, 0.6421], ["O", 0.0806, 0.0076, 0.9267], ["O", 0.3017, 0.8461, 0.9016], ["Sm", 0.4905, 0.1599, 0.7415], ["O", 0.325, 0.6402, 0.6442], ["O", 0.8974, 0.5034, 0.6901], ["O", 0.7998, 0.0719, 0.7843], ["O", 0.3446, 0.1834, 0.6418], ["O", 0.6031, 0.9822, 0.883], ["Ta", 0.0572, 0.8497, 0.8444], ["Sm", 0.733, 0.5364, 0.668], ["Sm", 0.8734, 0.4565, 0.939], ["O", 0.8352, 0.9029, 0.9703], ["O", 0.2511, 0.0053, 0.7494], ["Sm", 0.0439, 0.2922, 0.8435], ["O", 0.98, 0.8981, 0.7042], ["O", 0.2576, 0.4618, 0.7606], ["Sm", 0.2886, 0.4753, 0.9384], ["O", 0.7072, 0.8357, 0.8186], ["O", 0.0648, 0.5178, 0.9618], ["O", 0.8667, 0.5721, 0.75], ["O", 0.9893, 0.1792, 0.8905], ["O", 0.8303, 0.2134, 0.9378], ["Sm", 0.7257, 0.8646, 0.8667], ["O", 0.4513, 0.1008, 0.696], ["Sm", 0.6978, 0.2444, 0.8112], ["O", 0.7202, 0.2794, 0.7608], ["O", 0.6711, 0.3415, 0.9609], ["O", 0.3917, 0.6782, 0.9598], ["Sm", 0.9313, 0.969, 0.8019]]}, "structure_after_r2scan": {"lattice_angstrom": [[9.567, 5.524, 0.0], [-9.567, 5.524, 0.0], [0.0, 0.0, 46.538]], "sites_fractional": [["Ga", 0.9926, 0.5021, 0.5992], ["Ga", 0.1613, 0.8284, 0.6005], ["Ga", 0.0073, 0.0017, 0.6024], ["Ga", 0.1651, 0.334, 0.5962], ["Ga", 0.3318, 0.6652, 0.6033], ["Ga", 0.3336, 0.1694, 0.602], ["Ga", 0.5034, 0.4987, 0.6052], ["Ga", 0.6565, 0.8326, 0.6046], ["Ga", 0.4839, 0.9939, 0.6034], ["Ga", 0.6638, 0.3303, 0.6049], ["Ga", 0.8342, 0.6815, 0.5993], ["Ga", 0.8245, 0.1586, 0.6026], ["N", 0.1652, 0.6616, 0.5877], ["N", 0.3248, 0.9999, 0.5875], ["N", 0.1674, 0.1701, 0.5875], ["N", 0.3359, 0.4983, 0.5895], ["N", 0.4941, 0.8331, 0.5888], ["N", 0.5029, 0.335, 0.5893], ["N", 0.6585, 0.6689, 0.5888], ["N", 0.8322, 0.9967, 0.5904], ["N", 0.6602, 0.163, 0.59], ["N", 0.8242, 0.5034, 0.5886], ["N", 0.0023, 0.8384, 0.5861], ["N", 0.9936, 0.3297, 0.5893], ["Ga", 0.1677, 0.6669, 0.5465], ["Ga", 0.3326, 0.0001, 0.5467], ["Ga", 0.167, 0.1654, 0.5461], ["Ga", 0.3362, 0.5017, 0.547], ["Ga", 0.4998, 0.8339, 0.5475], ["Ga", 0.5012, 0.3343, 0.5477], ["Ga", 0.6645, 0.6671, 0.5473], ["Ga", 0.8328, 0.9985, 0.5479], ["Ga", 0.6647, 0.1661, 0.5478], ["Ga", 0.8303, 0.5, 0.5469], ["Ga", 0.0008, 0.8342, 0.5457], ["Ga", 0.9979, 0.3323, 0.5463], ["N", 0.0, 0.5, 0.5333], ["N", 0.1667, 0.8333, 0.5333], ["N", 0.0, 0.0, 0.5333], ["N", 0.1667, 0.3333, 0.5333], ["N", 0.3333, 0.6667, 0.5333], ["N", 0.3333, 0.1667, 0.5333], ["N", 0.5, 0.5, 0.5333], ["N", 0.6667, 0.8333, 0.5333], ["N", 0.5, 0.0, 0.5333], ["N", 0.6667, 0.3333, 0.5333], ["N", 0.8333, 0.6667, 0.5333], ["N", 0.8333, 0.1667, 0.5333], ["Ga", 0.0, 0.5, 0.4913], ["Ga", 0.1667, 0.8333, 0.4913], ["Ga", 0.0, 0.0, 0.4913], ["Ga", 0.1667, 0.3333, 0.4913], ["Ga", 0.3333, 0.6667, 0.4913], ["Ga", 0.3333, 0.1667, 0.4913], ["Ga", 0.5, 0.5, 0.4913], ["Ga", 0.6667, 0.8333, 0.4913], ["Ga", 0.5, 0.0, 0.4913], ["Ga", 0.6667, 0.3333, 0.4913], ["Ga", 0.8333, 0.6667, 0.4913], ["Ga", 0.8333, 0.1667, 0.4913], ["N", 0.1667, 0.6667, 0.4775], ["N", 0.3333, 1.0, 0.4775], ["N", 0.1667, 0.1667, 0.4775], ["N", 0.3333, 0.5, 0.4775], ["N", 0.5, 0.8333, 0.4775], ["N", 0.5, 0.3333, 0.4775], ["N", 0.6667, 0.6667, 0.4775], ["N", 0.8333, 1.0, 0.4775], ["N", 0.6667, 0.1667, 0.4775], ["N", 0.8333, 0.5, 0.4775], ["N", 0.0, 0.8333, 0.4775], ["N", 1.0, 0.3333, 0.4775], ["Ga", 0.1667, 0.6667, 0.4355], ["Ga", 0.3333, 1.0, 0.4355], ["Ga", 0.1667, 0.1667, 0.4355], ["Ga", 0.3333, 0.5, 0.4355], ["Ga", 0.5, 0.8333, 0.4355], ["Ga", 0.5, 0.3333, 0.4355], ["Ga", 0.6667, 0.6667, 0.4355], ["Ga", 0.8333, 1.0, 0.4355], ["Ga", 0.6667, 0.1667, 0.4355], ["Ga", 0.8333, 0.5, 0.4355], ["Ga", 0.0, 0.8333, 0.4355], ["Ga", 1.0, 0.3333, 0.4355], ["N", 0.0, 0.5, 0.4217], ["N", 0.1667, 0.8333, 0.4217], ["N", 0.0, 0.0, 0.4217], ["N", 0.1667, 0.3333, 0.4217], ["N", 0.3333, 0.6667, 0.4217], ["N", 0.3333, 0.1667, 0.4217], ["N", 0.5, 0.5, 0.4217], ["N", 0.6667, 0.8333, 0.4217], ["N", 0.5, 0.0, 0.4217], ["N", 0.6667, 0.3333, 0.4217], ["N", 0.8333, 0.6667, 0.4217], ["N", 0.8333, 0.1667, 0.4217], ["Ga", 0.0, 0.5, 0.3797], ["Ga", 0.1667, 0.8333, 0.3797], ["Ga", 0.0, 0.0, 0.3797], ["Ga", 0.1667, 0.3333, 0.3797], ["Ga", 0.3333, 0.6667, 0.3797], ["Ga", 0.3333, 0.1667, 0.3797], ["Ga", 0.5, 0.5, 0.3797], ["Ga", 0.6667, 0.8333, 0.3797], ["Ga", 0.5, 0.0, 0.3797], ["Ga", 0.6667, 0.3333, 0.3797], ["Ga", 0.8333, 0.6667, 0.3797], ["Ga", 0.8333, 0.1667, 0.3797], ["N", 0.1667, 0.6667, 0.3659], ["N", 0.3333, 1.0, 0.3659], ["N", 0.1667, 0.1667, 0.3659], ["N", 0.3333, 0.5, 0.3659], ["N", 0.5, 0.8333, 0.3659], ["N", 0.5, 0.3333, 0.3659], ["N", 0.6667, 0.6667, 0.3659], ["N", 0.8333, 1.0, 0.3659], ["N", 0.6667, 0.1667, 0.3659], ["N", 0.8333, 0.5, 0.3659], ["N", 0.0, 0.8333, 0.3659], ["N", 1.0, 0.3333, 0.3659], ["H", 0.3333, 1.0, 0.344], ["H", 0.1667, 0.1667, 0.344], ["H", 0.3333, 0.5, 0.344], ["H", 0.5, 0.8333, 0.344], ["H", 0.6667, 0.6667, 0.344], ["H", 0.6667, 0.1667, 0.344], ["H", 0.8333, 0.5, 0.344], ["H", 0.0, 0.8333, 0.344], ["H", 1.0, 0.3333, 0.344], ["Ga", 0.0215, 0.5031, 1.0], ["Ga", 0.1712, 0.8339, 0.0099], ["Ga", 0.9843, 0.9897, 0.0034], ["Ga", 0.1541, 0.3146, 0.9997], ["Ga", 0.3507, 0.6732, 0.999], ["Ga", 0.3352, 0.1683, 0.0008], ["Ga", 0.4982, 0.4962, 0.9993], ["Ga", 0.6884, 0.8459, 0.003], ["Ga", 0.5004, 0.9983, 0.9972], ["Ga", 0.6676, 0.3325, 0.9999], ["Ga", 0.8455, 0.6638, 0.0013], ["Ga", 0.8297, 0.1748, 0.9971], ["N", 0.1822, 0.6723, 0.0147], ["N", 0.3379, 0.0014, 0.0147], ["N", 0.1616, 0.1542, 0.0144], ["N", 0.3277, 0.4922, 0.0124], ["N", 0.5139, 0.8392, 0.0136], ["N", 0.5027, 0.3354, 0.0145], ["N", 0.6723, 0.6652, 0.0127], ["N", 0.8377, 0.0185, 0.0173], ["N", 0.6618, 0.1642, 0.0131], ["N", 0.8448, 0.4971, 0.0137], ["N", 0.003, 0.8332, 0.0159], ["N", 0.9989, 0.3306, 0.0143], ["Ga", 0.1682, 0.6642, 0.0569], ["Ga", 0.3372, 0.0032, 0.0567], ["Ga", 0.1663, 0.1658, 0.0559], ["Ga", 0.332, 0.4981, 0.0547], ["Ga", 0.5017, 0.835, 0.0553], ["Ga", 0.5013, 0.3344, 0.0558], ["Ga", 0.6664, 0.6655, 0.0554], ["Ga", 0.8334, 0.0035, 0.0575], ["Ga", 0.6666, 0.1658, 0.0548], ["Ga", 0.8345, 0.4983, 0.0554], ["Ga", 0.9985, 0.8335, 0.0577], ["Ga", 0.9987, 0.3314, 0.0555], ["N", 0.0, 0.5, 0.0696], ["N", 0.1667, 0.8333, 0.0696], ["N", 0.0, 0.0, 0.0696], ["N", 0.1667, 0.3333, 0.0696], ["N", 0.3333, 0.6667, 0.0696], ["N", 0.3333, 0.1667, 0.0696], ["N", 0.5, 0.5, 0.0696], ["N", 0.6667, 0.8333, 0.0696], ["N", 0.5, 0.0, 0.0696], ["N", 0.6667, 0.3333, 0.0696], ["N", 0.8333, 0.6667, 0.0696], ["N", 0.8333, 0.1667, 0.0696], ["Ga", 0.0, 0.5, 0.1116], ["Ga", 0.1667, 0.8333, 0.1116], ["Ga", 0.0, 0.0, 0.1116], ["Ga", 0.1667, 0.3333, 0.1116], ["Ga", 0.3333, 0.6667, 0.1116], ["Ga", 0.3333, 0.1667, 0.1116], ["Ga", 0.5, 0.5, 0.1116], ["Ga", 0.6667, 0.8333, 0.1116], ["Ga", 0.5, 0.0, 0.1116], ["Ga", 0.6667, 0.3333, 0.1116], ["Ga", 0.8333, 0.6667, 0.1116], ["Ga", 0.8333, 0.1667, 0.1116], ["N", 0.1667, 0.6667, 0.1254], ["N", 0.3333, 1.0, 0.1254], ["N", 0.1667, 0.1667, 0.1254], ["N", 0.3333, 0.5, 0.1254], ["N", 0.5, 0.8333, 0.1254], ["N", 0.5, 0.3333, 0.1254], ["N", 0.6667, 0.6667, 0.1254], ["N", 0.8333, 1.0, 0.1254], ["N", 0.6667, 0.1667, 0.1254], ["N", 0.8333, 0.5, 0.1254], ["N", 0.0, 0.8333, 0.1254], ["N", 1.0, 0.3333, 0.1254], ["Ga", 0.1667, 0.6667, 0.1674], ["Ga", 0.3333, 1.0, 0.1674], ["Ga", 0.1667, 0.1667, 0.1674], ["Ga", 0.3333, 0.5, 0.1674], ["Ga", 0.5, 0.8333, 0.1674], ["Ga", 0.5, 0.3333, 0.1674], ["Ga", 0.6667, 0.6667, 0.1674], ["Ga", 0.8333, 1.0, 0.1674], ["Ga", 0.6667, 0.1667, 0.1674], ["Ga", 0.8333, 0.5, 0.1674], ["Ga", 0.0, 0.8333, 0.1674], ["Ga", 1.0, 0.3333, 0.1674], ["N", 0.0, 0.5, 0.1812], ["N", 0.1667, 0.8333, 0.1812], ["N", 0.0, 0.0, 0.1812], ["N", 0.1667, 0.3333, 0.1812], ["N", 0.3333, 0.6667, 0.1812], ["N", 0.3333, 0.1667, 0.1812], ["N", 0.5, 0.5, 0.1812], ["N", 0.6667, 0.8333, 0.1812], ["N", 0.5, 0.0, 0.1812], ["N", 0.6667, 0.3333, 0.1812], ["N", 0.8333, 0.6667, 0.1812], ["N", 0.8333, 0.1667, 0.1812], ["Ga", 0.0, 0.5, 0.2232], ["Ga", 0.1667, 0.8333, 0.2232], ["Ga", 0.0, 0.0, 0.2232], ["Ga", 0.1667, 0.3333, 0.2232], ["Ga", 0.3333, 0.6667, 0.2232], ["Ga", 0.3333, 0.1667, 0.2232], ["Ga", 0.5, 0.5, 0.2232], ["Ga", 0.6667, 0.8333, 0.2232], ["Ga", 0.5, 0.0, 0.2232], ["Ga", 0.6667, 0.3333, 0.2232], ["Ga", 0.8333, 0.6667, 0.2232], ["Ga", 0.8333, 0.1667, 0.2232], ["N", 0.1667, 0.6667, 0.237], ["N", 0.3333, 1.0, 0.237], ["N", 0.1667, 0.1667, 0.237], ["N", 0.3333, 0.5, 0.237], ["N", 0.5, 0.8333, 0.237], ["N", 0.5, 0.3333, 0.237], ["N", 0.6667, 0.6667, 0.237], ["N", 0.8333, 1.0, 0.237], ["N", 0.6667, 0.1667, 0.237], ["N", 0.8333, 0.5, 0.237], ["N", 0.0, 0.8333, 0.237], ["N", 1.0, 0.3333, 0.237], ["H", 0.3333, 1.0, 0.2589], ["H", 0.1667, 0.1667, 0.2589], ["H", 0.3333, 0.5, 0.2589], ["H", 0.5, 0.8333, 0.2589], ["H", 0.6667, 0.6667, 0.2589], ["H", 0.6667, 0.1667, 0.2589], ["H", 0.8333, 0.5, 0.2589], ["H", 0.0, 0.8333, 0.2589], ["H", 1.0, 0.3333, 0.2589], ["O", 0.4824, 0.9758, 0.7606], ["Sm", 0.4511, 0.0604, 0.8714], ["O", 0.6409, 0.8524, 0.644], ["Sm", 0.1794, 0.3746, 0.7098], ["O", 0.5313, 0.8557, 0.7046], ["Sm", 0.2195, 0.9805, 0.6653], ["O", 0.2105, 0.5198, 0.8493], ["O", 0.9613, 0.9157, 0.7568], ["O", 0.9838, 0.7241, 0.8747], ["O", 0.1535, 0.9882, 0.8083], ["O", 0.1896, 0.7056, 0.7724], ["O", 0.9512, 0.4873, 0.6374], ["Sm", 0.8198, 0.7301, 0.7321], ["O", 0.8083, 0.2156, 0.8486], ["O", 0.045, 0.0224, 0.6407], ["O", 0.1526, 0.7497, 0.8315], ["Sm", 0.9806, 0.2786, 0.7689], ["Sm", 0.5822, 0.0264, 0.6735], ["O", 0.4274, 0.4927, 0.8102], ["O", 0.0449, 0.3595, 0.6713], ["O", 0.2759, 0.6054, 0.7008], ["Ta", 0.8261, 0.414, 0.7273], ["O", 0.9944, 0.4074, 0.7304], ["O", 0.4148, 0.4591, 0.7042], ["O", 0.4323, 0.7975, 0.8077], ["Sm", 0.3142, 0.9168, 0.7959], ["O", 0.3441, 0.3698, 0.9078], ["O", 0.473, 0.1251, 0.8225], ["Sm", 0.2495, 0.9602, 0.9388], ["O", 0.2344, 0.17, 0.7004], ["O", 0.7501, 0.4653, 0.8209], ["O", 0.1926, 0.8104, 0.6965], ["O", 0.679, 0.3278, 0.6458], ["Ta", 0.8668, 0.3274, 0.6638], ["Ta", 0.1174, 0.0399, 0.7301], ["Sm", 0.4834, 0.6622, 0.6762], ["O", 0.4488, 0.9606, 0.9596], ["O", 0.2522, 0.2897, 0.8525], ["O", 0.3476, 0.1653, 0.9628], ["Sm", 0.5075, 0.3217, 0.9302], ["O", 0.0939, 0.2172, 0.8038], ["Sm", 0.4541, 0.3062, 0.6777], ["Sm", 0.1778, 0.1428, 0.8901], ["O", 0.718, 0.5345, 0.9161], ["O", 0.6463, 0.4029, 0.7147], ["O", 0.8408, 0.7406, 0.6366], ["O", 0.627, 0.2811, 0.887], ["Sm", 0.1601, 0.6528, 0.8783], ["O", 0.3395, 0.6233, 0.9021], ["Sm", 0.7094, 0.6888, 0.9437], ["Sm", 0.1442, 0.6329, 0.6666], ["Sm", 0.3094, 0.2284, 0.811], ["O", 0.8922, 0.6744, 0.9631], ["O", 0.7154, 0.7057, 0.6903], ["Sm", 0.9297, 0.0675, 0.939], ["O", 0.6413, 0.6361, 0.8618], ["O", 0.9426, 0.4638, 0.8945], ["O", 0.9118, 0.7567, 0.8151], ["Sm", 0.3137, 0.7854, 0.7287], ["O", 0.0049, 0.4245, 0.8055], ["O", 0.8059, 0.1542, 0.6433], ["O", 0.6457, 0.6931, 0.7639], ["O", 0.4432, 0.2905, 0.7701], ["Sm", 0.4597, 0.479, 0.7519], ["O", 0.9687, 0.9727, 0.8532], ["O", 0.2264, 0.0033, 0.8613], ["O", 0.3616, 0.123, 0.9075], ["O", 0.5334, 0.5028, 0.6448], ["O", 0.7133, 0.8574, 0.9171], ["Sm", 0.663, 0.6231, 0.8131], ["O", 0.07, 0.1772, 0.7401], ["Sm", 0.8509, 0.9126, 0.6642], ["O", 0.7606, 0.2368, 0.6978], ["O", 0.4996, 0.4966, 0.9596], ["Sm", 0.2679, 0.5757, 0.8012], ["Sm", 0.7738, 0.5122, 0.8716], ["O", 0.1296, 0.7916, 0.6382], ["Sm", 0.9773, 0.6079, 0.7947], ["O", 0.1218, 0.2649, 0.9617], ["Sm", 0.4845, 0.8391, 0.9242], ["Sm", 0.396, 0.5072, 0.8683], ["Sm", 0.7865, 0.2122, 0.8958], ["Sm", 0.6123, 0.8846, 0.7782], ["O", 0.4284, 0.9722, 0.6405], ["O", 0.0696, 0.9863, 0.9265], ["O", 0.3072, 0.8546, 0.9022], ["Sm", 0.5001, 0.1673, 0.7403], ["O", 0.3227, 0.6358, 0.6415], ["O", 0.9018, 0.5071, 0.6887], ["O", 0.7967, 0.0914, 0.7881], ["O", 0.3395, 0.1873, 0.6403], ["O", 0.6087, 0.9892, 0.8845], ["Ta", 0.0614, 0.8602, 0.8448], ["Sm", 0.756, 0.5591, 0.6629], ["Sm", 0.8828, 0.491, 0.9412], ["O", 0.8344, 0.8892, 0.9731], ["O", 0.2535, 0.0121, 0.7486], ["Sm", 0.0405, 0.2939, 0.8442], ["O", 0.9978, 0.9114, 0.7013], ["O", 0.2559, 0.4646, 0.7582], ["Sm", 0.2764, 0.474, 0.9412], ["O", 0.7143, 0.8476, 0.8189], ["O", 0.0792, 0.5211, 0.9621], ["O", 0.8811, 0.5804, 0.7495], ["O", 0.9747, 0.1753, 0.8937], ["O", 0.8172, 0.1745, 0.9576], ["Sm", 0.7395, 0.8844, 0.8674], ["O", 0.4469, 0.1041, 0.6942], ["Sm", 0.7033, 0.2435, 0.8105], ["O", 0.7414, 0.2883, 0.7595], ["O", 0.6803, 0.3452, 0.9612], ["O", 0.409, 0.6846, 0.962], ["Sm", 0.9395, 0.9822, 0.8008]]}, "definitions": "The barrier for holes is the channel's valence edge less the insulator's, and that for electrons is the insulator's conduction edge less the channel's. By our own rule, the glass's valence edge passes over one filled level for every 20 anions, which in oxides usually puts it 0.2 to 0.7 eV under the highest, and with nitrogen can put it further. Its conduction edge passes over up to as many empty levels that are spread over fewer than ten atoms.", "run_times": ["r²SCAN and HSE06 on the channel's crystal in our DFT code (4 atoms): 11 s on 16 vCPUs (Intel Xeon).", "melt, quench and vibrations of the glass with PET-MAD, 6 runs (99 atoms): 918 to 1,088 s each on 4 vCPUs (Intel Xeon).", "r²SCAN relaxation of the glass in our DFT code, 6 runs (99 atoms): 231 to 822 s each on 16 vCPUs (AMD EPYC, Intel Xeon).", "levels of the glass in our DFT code, once with HSE06 and twice with dielectric-dependent PBE0, 6 runs (99 atoms): 225 to 542 s each on 16 vCPUs (AMD EPYC, Intel Xeon).", "melt and quench of the insulator on the channel with PET-MAD, 10 runs (281 atoms): 718 to 1,325 s each on 16 vCPUs (AMD EPYC, Intel Xeon).", "r²SCAN relaxation of the stack in our DFT code, 10 runs (371 atoms): 453 to 1,570 s each on 16 vCPUs (AMD EPYC, Intel Xeon)."]}